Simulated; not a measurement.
{"material": "amorphous Hf₀.₈Si₀.₂O₂ on GaN", "family": "amorphous insulators on GaN and silicon carbide", "design": {"channel": "GaN", "host": "Hf", "guest": "Si", "share": 0.2, "nitrogen": 0}, "what": "one periodic stack of amorphous Hf₀.₈Si₀.₂O₂ and GaN(0001), with two interfaces", "formula": "Ga120Hf28H18N120O79Si7", "method": "Quenched from the melt with the learned potential PET-MAD, and partly relaxed in r²SCAN with the channel's inner planes held. The barriers use this stack's line-up, HSE06 edges for the channel, and dielectric-dependent PBE0 edges for the vibrating glass. The channel is two mirrored halves, whose backs are capped with hydrogen and face each other across a gap.", "check_against_measurements": {"summary": "Barriers for holes were compared with 18 photoemission values from three groups, mostly of simple oxides on GaN. A change of insulator within one group's values was 0.63 eV off, against 1.03 eV for predicting no change, but among the metal oxides alone it was hardly better than predicting no change. Barriers for electrons failed the same check (1.6 eV off, no better than no change), and oxynitrides, the interface's own dipole and the other properties are unchecked.", "properties": {"barrier for holes": {"bar": "missed, with an error in a change of 0.63 eV, where 0.5 was allowed and predicting no change gives 1.03", "least_change_taken_as_resolved": "0.65 eV"}}, "failed": {"barrier for electrons": "an error in a change of 1.63 eV, against a bar of 0.50 and 1.60 for predicting no change"}}, "caveats": ["The hybrid's gaps of these glasses can miss those of real films by about 2 eV either way. Silica's is 9.9 eV against a measured 8.9 (Afanas'ev and Stesmans, 2000), and MgO's barriers on GaN are 2.3 eV for holes and 0.1 for electrons, against a measured 1.2 and 2.8 (Supardan and colleagues, 2019)."], "caution": "Some of these results are doubtful; see the notes after them.", "against_photoemission": "This very pair wasn't compared. In the check's HfO₂ on GaN, the barrier for holes is 0.31 eV above the median of 2 series of measurements (whose values span 1.3 eV). This design may miss by another amount.", "quench_ps": 13.8, "barriers_ev": {"electrons": 2.293, "holes": 1.149}, "r2scan_gap_at_one_k_point_ev": 2.426, "largest_force_left_ev_angstrom": 0.109, "structure_from_learned_potential": {"lattice_angstrom": [[9.567, 5.524, 0.0], [-9.567, 5.524, 0.0], [0.0, 0.0, 44.394]], "sites_fractional": [["Ga", 0.0029, 0.5016, 0.636], ["Ga", 0.1718, 0.8436, 0.6343], ["Ga", 0.0011, 0.9969, 0.6336], ["Ga", 0.1649, 0.332, 0.6309], ["Ga", 0.3333, 0.6676, 0.6257], ["Ga", 0.3375, 0.1707, 0.6299], ["Ga", 0.5059, 0.5047, 0.6299], ["Ga", 0.6749, 0.8376, 0.6323], ["Ga", 0.5054, 0.0097, 0.6336], ["Ga", 0.6753, 0.3312, 0.6308], ["Ga", 0.8436, 0.6669, 0.6329], ["Ga", 0.8443, 0.1726, 0.6332], ["N", 0.1685, 0.6732, 0.6193], ["N", 0.3385, 0.0035, 0.6173], ["N", 0.1664, 0.1655, 0.6175], ["N", 0.3348, 0.501, 0.6167], ["N", 0.5032, 0.8368, 0.6198], ["N", 0.5081, 0.3379, 0.6174], ["N", 0.6749, 0.6703, 0.6181], ["N", 0.8378, 0.0025, 0.6178], ["N", 0.6735, 0.1625, 0.6167], ["N", 0.8401, 0.5002, 0.6175], ["N", 0.0056, 0.8355, 0.6173], ["N", 0.0041, 0.3391, 0.6171], ["Ga", 0.164, 0.6672, 0.5739], ["Ga", 0.3336, 0.9995, 0.5737], ["Ga", 0.1655, 0.1655, 0.5736], ["Ga", 0.3329, 0.4987, 0.5724], ["Ga", 0.5023, 0.836, 0.5736], ["Ga", 0.5017, 0.3336, 0.5733], ["Ga", 0.6692, 0.6678, 0.5738], ["Ga", 0.8348, 0.0013, 0.574], ["Ga", 0.668, 0.1658, 0.5735], ["Ga", 0.8348, 0.5003, 0.574], ["Ga", 0.0008, 0.834, 0.5739], ["Ga", 0.9995, 0.3342, 0.5738], ["N", 0.0, 0.5, 0.5591], ["N", 0.1667, 0.8333, 0.5591], ["N", 0.0, 0.0, 0.5591], ["N", 0.1667, 0.3333, 0.5591], ["N", 0.3333, 0.6667, 0.5591], ["N", 0.3333, 0.1667, 0.5591], ["N", 0.5, 0.5, 0.5591], ["N", 0.6667, 0.8333, 0.5591], ["N", 0.5, 0.0, 0.5591], ["N", 0.6667, 0.3333, 0.5591], ["N", 0.8333, 0.6667, 0.5591], ["N", 0.8333, 0.1667, 0.5591], ["Ga", 0.0, 0.5, 0.515], ["Ga", 0.1667, 0.8333, 0.515], ["Ga", 0.0, 0.0, 0.515], ["Ga", 0.1667, 0.3333, 0.515], ["Ga", 0.3333, 0.6667, 0.515], ["Ga", 0.3333, 0.1667, 0.515], ["Ga", 0.5, 0.5, 0.515], ["Ga", 0.6667, 0.8333, 0.515], ["Ga", 0.5, 0.0, 0.515], ["Ga", 0.6667, 0.3333, 0.515], ["Ga", 0.8333, 0.6667, 0.515], ["Ga", 0.8333, 0.1667, 0.515], ["N", 0.1667, 0.6667, 0.5006], ["N", 0.3333, 1.0, 0.5006], ["N", 0.1667, 0.1667, 0.5006], ["N", 0.3333, 0.5, 0.5006], ["N", 0.5, 0.8333, 0.5006], ["N", 0.5, 0.3333, 0.5006], ["N", 0.6667, 0.6667, 0.5006], ["N", 0.8333, 1.0, 0.5006], ["N", 0.6667, 0.1667, 0.5006], ["N", 0.8333, 0.5, 0.5006], ["N", 0.0, 0.8333, 0.5006], ["N", 1.0, 0.3333, 0.5006], ["Ga", 0.1667, 0.6667, 0.4565], ["Ga", 0.3333, 1.0, 0.4565], ["Ga", 0.1667, 0.1667, 0.4565], ["Ga", 0.3333, 0.5, 0.4565], ["Ga", 0.5, 0.8333, 0.4565], ["Ga", 0.5, 0.3333, 0.4565], ["Ga", 0.6667, 0.6667, 0.4565], ["Ga", 0.8333, 1.0, 0.4565], ["Ga", 0.6667, 0.1667, 0.4565], ["Ga", 0.8333, 0.5, 0.4565], ["Ga", 0.0, 0.8333, 0.4565], ["Ga", 1.0, 0.3333, 0.4565], ["N", 0.0, 0.5, 0.4421], ["N", 0.1667, 0.8333, 0.4421], ["N", 0.0, 0.0, 0.4421], ["N", 0.1667, 0.3333, 0.4421], ["N", 0.3333, 0.6667, 0.4421], ["N", 0.3333, 0.1667, 0.4421], ["N", 0.5, 0.5, 0.4421], ["N", 0.6667, 0.8333, 0.4421], ["N", 0.5, 0.0, 0.4421], ["N", 0.6667, 0.3333, 0.4421], ["N", 0.8333, 0.6667, 0.4421], ["N", 0.8333, 0.1667, 0.4421], ["Ga", 0.0, 0.5, 0.398], ["Ga", 0.1667, 0.8333, 0.398], ["Ga", 0.0, 0.0, 0.398], ["Ga", 0.1667, 0.3333, 0.398], ["Ga", 0.3333, 0.6667, 0.398], ["Ga", 0.3333, 0.1667, 0.398], ["Ga", 0.5, 0.5, 0.398], ["Ga", 0.6667, 0.8333, 0.398], ["Ga", 0.5, 0.0, 0.398], ["Ga", 0.6667, 0.3333, 0.398], ["Ga", 0.8333, 0.6667, 0.398], ["Ga", 0.8333, 0.1667, 0.398], ["N", 0.1667, 0.6667, 0.3836], ["N", 0.3333, 1.0, 0.3836], ["N", 0.1667, 0.1667, 0.3836], ["N", 0.3333, 0.5, 0.3836], ["N", 0.5, 0.8333, 0.3836], ["N", 0.5, 0.3333, 0.3836], ["N", 0.6667, 0.6667, 0.3836], ["N", 0.8333, 1.0, 0.3836], ["N", 0.6667, 0.1667, 0.3836], ["N", 0.8333, 0.5, 0.3836], ["N", 0.0, 0.8333, 0.3836], ["N", 1.0, 0.3333, 0.3836], ["H", 0.3333, 1.0, 0.3606], ["H", 0.1667, 0.1667, 0.3606], ["H", 0.3333, 0.5, 0.3606], ["H", 0.5, 0.8333, 0.3606], ["H", 0.6667, 0.6667, 0.3606], ["H", 0.6667, 0.1667, 0.3606], ["H", 0.8333, 0.5, 0.3606], ["H", 0.0, 0.8333, 0.3606], ["H", 1.0, 0.3333, 0.3606], ["Ga", 0.0061, 0.5035, 0.9969], ["Ga", 0.1611, 0.8314, 0.0005], ["Ga", 0.9945, 0.9964, 0.0028], ["Ga", 0.1643, 0.3355, 0.004], ["Ga", 0.3373, 0.6712, 0.002], ["Ga", 0.3312, 0.1657, 0.9993], ["Ga", 0.4934, 0.4967, 0.9976], ["Ga", 0.6668, 0.8391, 0.9984], ["Ga", 0.4994, 0.0007, 0.9999], ["Ga", 0.6629, 0.3309, 0.9983], ["Ga", 0.8276, 0.6623, 0.0017], ["Ga", 0.8346, 0.1696, 0.9999], ["N", 0.1678, 0.6692, 0.0146], ["N", 0.3303, 0.9993, 0.0135], ["N", 0.1644, 0.1634, 0.0145], ["N", 0.3362, 0.5034, 0.0154], ["N", 0.5029, 0.8383, 0.0151], ["N", 0.4972, 0.3331, 0.0137], ["N", 0.6608, 0.666, 0.0124], ["N", 0.8316, 0.0018, 0.0152], ["N", 0.666, 0.1681, 0.0136], ["N", 0.8332, 0.497, 0.0125], ["N", 0.9936, 0.8291, 0.0159], ["N", 0.9974, 0.337, 0.015], ["Ga", 0.1663, 0.6665, 0.0584], ["Ga", 0.3331, 0.9999, 0.0581], ["Ga", 0.1669, 0.1658, 0.0589], ["Ga", 0.3351, 0.5012, 0.059], ["Ga", 0.501, 0.8345, 0.0587], ["Ga", 0.4999, 0.3337, 0.0579], ["Ga", 0.6651, 0.6667, 0.0577], ["Ga", 0.8325, 0.0001, 0.0587], ["Ga", 0.6667, 0.1671, 0.058], ["Ga", 0.8339, 0.4989, 0.0576], ["Ga", 0.9994, 0.8326, 0.0593], ["Ga", 0.9988, 0.3342, 0.0586], ["N", 0.0, 0.5, 0.0729], ["N", 0.1667, 0.8333, 0.0729], ["N", 0.0, 0.0, 0.0729], ["N", 0.1667, 0.3333, 0.0729], ["N", 0.3333, 0.6667, 0.0729], ["N", 0.3333, 0.1667, 0.0729], ["N", 0.5, 0.5, 0.0729], ["N", 0.6667, 0.8333, 0.0729], ["N", 0.5, 0.0, 0.0729], ["N", 0.6667, 0.3333, 0.0729], ["N", 0.8333, 0.6667, 0.0729], ["N", 0.8333, 0.1667, 0.0729], ["Ga", 0.0, 0.5, 0.117], ["Ga", 0.1667, 0.8333, 0.117], ["Ga", 0.0, 0.0, 0.117], ["Ga", 0.1667, 0.3333, 0.117], ["Ga", 0.3333, 0.6667, 0.117], ["Ga", 0.3333, 0.1667, 0.117], ["Ga", 0.5, 0.5, 0.117], ["Ga", 0.6667, 0.8333, 0.117], ["Ga", 0.5, 0.0, 0.117], ["Ga", 0.6667, 0.3333, 0.117], ["Ga", 0.8333, 0.6667, 0.117], ["Ga", 0.8333, 0.1667, 0.117], ["N", 0.1667, 0.6667, 0.1314], ["N", 0.3333, 1.0, 0.1314], ["N", 0.1667, 0.1667, 0.1314], ["N", 0.3333, 0.5, 0.1314], ["N", 0.5, 0.8333, 0.1314], ["N", 0.5, 0.3333, 0.1314], ["N", 0.6667, 0.6667, 0.1314], ["N", 0.8333, 1.0, 0.1314], ["N", 0.6667, 0.1667, 0.1314], ["N", 0.8333, 0.5, 0.1314], ["N", 0.0, 0.8333, 0.1314], ["N", 1.0, 0.3333, 0.1314], ["Ga", 0.1667, 0.6667, 0.1755], ["Ga", 0.3333, 1.0, 0.1755], ["Ga", 0.1667, 0.1667, 0.1755], ["Ga", 0.3333, 0.5, 0.1755], ["Ga", 0.5, 0.8333, 0.1755], ["Ga", 0.5, 0.3333, 0.1755], ["Ga", 0.6667, 0.6667, 0.1755], ["Ga", 0.8333, 1.0, 0.1755], ["Ga", 0.6667, 0.1667, 0.1755], ["Ga", 0.8333, 0.5, 0.1755], ["Ga", 0.0, 0.8333, 0.1755], ["Ga", 1.0, 0.3333, 0.1755], ["N", 0.0, 0.5, 0.1899], ["N", 0.1667, 0.8333, 0.1899], ["N", 0.0, 0.0, 0.1899], ["N", 0.1667, 0.3333, 0.1899], ["N", 0.3333, 0.6667, 0.1899], ["N", 0.3333, 0.1667, 0.1899], ["N", 0.5, 0.5, 0.1899], ["N", 0.6667, 0.8333, 0.1899], ["N", 0.5, 0.0, 0.1899], ["N", 0.6667, 0.3333, 0.1899], ["N", 0.8333, 0.6667, 0.1899], ["N", 0.8333, 0.1667, 0.1899], ["Ga", 0.0, 0.5, 0.234], ["Ga", 0.1667, 0.8333, 0.234], ["Ga", 0.0, 0.0, 0.234], ["Ga", 0.1667, 0.3333, 0.234], ["Ga", 0.3333, 0.6667, 0.234], ["Ga", 0.3333, 0.1667, 0.234], ["Ga", 0.5, 0.5, 0.234], ["Ga", 0.6667, 0.8333, 0.234], ["Ga", 0.5, 0.0, 0.234], ["Ga", 0.6667, 0.3333, 0.234], ["Ga", 0.8333, 0.6667, 0.234], ["Ga", 0.8333, 0.1667, 0.234], ["N", 0.1667, 0.6667, 0.2484], ["N", 0.3333, 1.0, 0.2484], ["N", 0.1667, 0.1667, 0.2484], ["N", 0.3333, 0.5, 0.2484], ["N", 0.5, 0.8333, 0.2484], ["N", 0.5, 0.3333, 0.2484], ["N", 0.6667, 0.6667, 0.2484], ["N", 0.8333, 1.0, 0.2484], ["N", 0.6667, 0.1667, 0.2484], ["N", 0.8333, 0.5, 0.2484], ["N", 0.0, 0.8333, 0.2484], ["N", 1.0, 0.3333, 0.2484], ["H", 0.3333, 1.0, 0.2714], ["H", 0.1667, 0.1667, 0.2714], ["H", 0.3333, 0.5, 0.2714], ["H", 0.5, 0.8333, 0.2714], ["H", 0.6667, 0.6667, 0.2714], ["H", 0.6667, 0.1667, 0.2714], ["H", 0.8333, 0.5, 0.2714], ["H", 0.0, 0.8333, 0.2714], ["H", 1.0, 0.3333, 0.2714], ["O", 0.9903, 0.1705, 0.7275], ["O", 0.7293, 0.2818, 0.8572], ["O", 0.6858, 0.0678, 0.7098], ["O", 0.934, 0.6403, 0.7389], ["O", 0.1133, 0.1453, 0.8488], ["Hf", 0.5841, 0.679, 0.702], ["O", 0.1843, 0.3542, 0.964], ["O", 0.1839, 0.9034, 0.7309], ["O", 0.0886, 0.7324, 0.8756], ["O", 0.2185, 0.4484, 0.9094], ["O", 0.4967, 0.6419, 0.8392], ["O", 0.5071, 0.0595, 0.674], ["O", 0.4413, 0.105, 0.8373], ["O", 0.4826, 0.7853, 0.7761], ["O", 0.3458, 0.1941, 0.6709], ["O", 0.713, 0.8801, 0.7379], ["Si", 0.4439, 0.0746, 0.8016], ["Hf", 0.3412, 0.3476, 0.6967], ["Si", 0.9454, 0.7293, 0.8833], ["O", 0.7507, 0.6799, 0.7192], ["O", 0.3683, 0.6965, 0.9608], ["O", 0.2137, 0.7031, 0.7569], ["O", 0.1148, 0.8282, 0.9603], ["Hf", 0.5909, 0.5657, 0.8099], ["O", 0.0185, 0.3874, 0.7532], ["Hf", 0.7273, 0.4884, 0.7314], ["O", 0.7615, 0.5421, 0.8259], ["O", 0.3127, 0.3207, 0.8864], ["Hf", 0.318, 0.1774, 0.8564], ["O", 0.3252, 0.0812, 0.8945], ["Hf", 0.708, 0.1026, 0.8728], ["O", 0.1889, 0.8858, 0.6754], ["O", 0.7849, 0.3985, 0.7693], ["O", 0.6743, 0.8749, 0.9576], ["O", 0.8952, 0.7989, 0.8572], ["O", 0.8859, 0.6591, 0.6721], ["O", 0.9012, 0.1801, 0.6734], ["Hf", 0.8568, 0.0096, 0.7022], ["O", 0.531, 0.0333, 0.8994], ["O", 0.7049, 0.9864, 0.8402], ["O", 0.829, 0.668, 0.9574], ["Si", 0.112, 0.4586, 0.8205], ["O", 0.1805, 0.3328, 0.6723], ["Hf", 0.4133, 0.5416, 0.878], ["Si", 0.6589, 0.1937, 0.6957], ["O", 0.5584, 0.2272, 0.7173], ["O", 0.7187, 0.5817, 0.7718], ["O", 0.0073, 0.2937, 0.8131], ["O", 0.2959, 0.1853, 0.7256], ["Si", 0.2711, 0.867, 0.7551], ["O", 0.2964, 0.8044, 0.9139], ["O", 0.6381, 0.3267, 0.9565], ["Hf", 0.0944, 0.2755, 0.8782], ["Si", 0.8496, 0.3122, 0.753], ["Hf", 0.9077, 0.5869, 0.7926], ["O", 0.2399, 0.5285, 0.7978], ["O", 0.7214, 0.3106, 0.6689], ["Si", 0.9747, 0.8182, 0.948], ["O", 0.7075, 0.9549, 0.9045], ["O", 0.1857, 0.966, 0.8433], ["O", 0.0231, 0.5401, 0.8179], ["Hf", 0.8729, 0.0489, 0.9321], ["O", 0.0521, 0.5357, 0.9568], ["O", 0.7904, 0.1553, 0.7656], ["O", 0.49, 0.3817, 0.8414], ["O", 0.443, 0.6919, 0.9045], ["O", 0.4977, 0.0102, 0.9578], ["O", 0.2015, 0.2223, 0.783], ["O", 0.8997, 0.1987, 0.8914], ["O", 0.4869, 0.5208, 0.6713], ["Hf", 0.5406, 0.8342, 0.8204], ["O", 0.4403, 0.6997, 0.7202], ["Hf", 0.271, 0.3011, 0.9348], ["O", 0.5844, 0.5489, 0.8944], ["O", 0.0526, 0.496, 0.6748], ["Hf", 0.015, 0.1959, 0.7753], ["Hf", 0.3222, 0.6003, 0.7579], ["O", 0.9557, 0.9209, 0.7299], ["Hf", 0.3803, 0.3009, 0.7632], ["O", 0.9579, 0.9502, 0.9607], ["Hf", 0.6034, 0.9729, 0.7519], ["Hf", 0.29, 0.8882, 0.8732], ["Hf", 0.825, 0.8056, 0.7636], ["Hf", 0.5229, 0.8675, 0.9288], ["O", 0.5175, 0.4478, 0.7255], ["O", 0.9283, 0.9998, 0.7903], ["O", 0.2469, 0.4252, 0.7263], ["Hf", 0.6588, 0.4993, 0.9309], ["O", 0.3915, 0.8298, 0.8462], ["O", 0.6901, 0.7703, 0.8005], ["O", 0.8254, 0.5692, 0.893], ["O", 0.3334, 0.1725, 0.9557], ["O", 0.8209, 0.3294, 0.7174], ["O", 0.9742, 0.9583, 0.6744], ["Hf", 0.2161, 0.6101, 0.9312], ["Hf", 0.4791, 0.1474, 0.9296], ["O", 0.5787, 0.3205, 0.9035], ["O", 0.1801, 0.4585, 0.8538], ["Hf", 0.0079, 0.9398, 0.8273], ["O", 0.4894, 0.4732, 0.9543], ["O", 0.6815, 0.8415, 0.6742], ["Hf", 0.0457, 0.3553, 0.7027], ["O", 0.9711, 0.7921, 0.7941], ["O", 0.4219, 0.9562, 0.7363], ["O", 0.8545, 0.1708, 0.959], ["O", 0.5558, 0.0235, 0.7951], ["O", 0.2952, 0.9492, 0.7871], ["Hf", 0.3492, 0.0533, 0.7023], ["O", 0.0836, 0.1574, 0.9172], ["Hf", 0.6756, 0.4199, 0.8632], ["O", 0.9651, 0.8306, 0.9122], ["O", 0.4769, 0.2184, 0.7841], ["O", 0.4442, 0.4966, 0.7786], ["Hf", 0.9989, 0.7978, 0.7038]]}, "structure_after_r2scan": {"lattice_angstrom": [[9.567, 5.524, 0.0], [-9.567, 5.524, 0.0], [0.0, 0.0, 44.394]], "sites_fractional": [["Ga", 0.0014, 0.4992, 0.6362], ["Ga", 0.1693, 0.841, 0.6344], ["Ga", 0.9989, 0.994, 0.6337], ["Ga", 0.1646, 0.3306, 0.6313], ["Ga", 0.3321, 0.666, 0.6257], ["Ga", 0.3358, 0.1683, 0.6304], ["Ga", 0.5044, 0.5022, 0.6301], ["Ga", 0.6726, 0.8348, 0.632], ["Ga", 0.503, 0.0071, 0.6335], ["Ga", 0.6726, 0.3297, 0.6315], ["Ga", 0.8425, 0.6642, 0.6327], ["Ga", 0.8434, 0.1698, 0.6331], ["N", 0.1666, 0.6707, 0.6194], ["N", 0.3366, 0.0016, 0.6174], ["N", 0.1651, 0.1636, 0.6178], ["N", 0.3341, 0.4996, 0.6169], ["N", 0.5019, 0.8354, 0.6194], ["N", 0.5059, 0.3355, 0.6175], ["N", 0.6734, 0.6681, 0.6181], ["N", 0.8363, 0.0002, 0.6177], ["N", 0.6726, 0.162, 0.6173], ["N", 0.838, 0.4965, 0.6175], ["N", 0.004, 0.8337, 0.6172], ["N", 0.0037, 0.337, 0.6173], ["Ga", 0.1636, 0.667, 0.5741], ["Ga", 0.3333, 0.9995, 0.5738], ["Ga", 0.1654, 0.1652, 0.5739], ["Ga", 0.3328, 0.4983, 0.5726], ["Ga", 0.502, 0.8359, 0.5736], ["Ga", 0.5014, 0.3333, 0.5735], ["Ga", 0.669, 0.6674, 0.5739], ["Ga", 0.8347, 0.0011, 0.574], ["Ga", 0.668, 0.1659, 0.5738], ["Ga", 0.8344, 0.4996, 0.5741], ["Ga", 0.0006, 0.8338, 0.574], ["Ga", 0.9997, 0.334, 0.5739], ["N", 0.0, 0.5, 0.5591], ["N", 0.1667, 0.8333, 0.5591], ["N", 0.0, 0.0, 0.5591], ["N", 0.1667, 0.3333, 0.5591], ["N", 0.3333, 0.6667, 0.5591], ["N", 0.3333, 0.1667, 0.5591], ["N", 0.5, 0.5, 0.5591], ["N", 0.6667, 0.8333, 0.5591], ["N", 0.5, 0.0, 0.5591], ["N", 0.6667, 0.3333, 0.5591], ["N", 0.8333, 0.6667, 0.5591], ["N", 0.8333, 0.1667, 0.5591], ["Ga", 0.0, 0.5, 0.515], ["Ga", 0.1667, 0.8333, 0.515], ["Ga", 0.0, 0.0, 0.515], ["Ga", 0.1667, 0.3333, 0.515], ["Ga", 0.3333, 0.6667, 0.515], ["Ga", 0.3333, 0.1667, 0.515], ["Ga", 0.5, 0.5, 0.515], ["Ga", 0.6667, 0.8333, 0.515], ["Ga", 0.5, 0.0, 0.515], ["Ga", 0.6667, 0.3333, 0.515], ["Ga", 0.8333, 0.6667, 0.515], ["Ga", 0.8333, 0.1667, 0.515], ["N", 0.1667, 0.6667, 0.5006], ["N", 0.3333, 1.0, 0.5006], ["N", 0.1667, 0.1667, 0.5006], ["N", 0.3333, 0.5, 0.5006], ["N", 0.5, 0.8333, 0.5006], ["N", 0.5, 0.3333, 0.5006], ["N", 0.6667, 0.6667, 0.5006], ["N", 0.8333, 1.0, 0.5006], ["N", 0.6667, 0.1667, 0.5006], ["N", 0.8333, 0.5, 0.5006], ["N", 0.0, 0.8333, 0.5006], ["N", 1.0, 0.3333, 0.5006], ["Ga", 0.1667, 0.6667, 0.4565], ["Ga", 0.3333, 1.0, 0.4565], ["Ga", 0.1667, 0.1667, 0.4565], ["Ga", 0.3333, 0.5, 0.4565], ["Ga", 0.5, 0.8333, 0.4565], ["Ga", 0.5, 0.3333, 0.4565], ["Ga", 0.6667, 0.6667, 0.4565], ["Ga", 0.8333, 1.0, 0.4565], ["Ga", 0.6667, 0.1667, 0.4565], ["Ga", 0.8333, 0.5, 0.4565], ["Ga", 0.0, 0.8333, 0.4565], ["Ga", 1.0, 0.3333, 0.4565], ["N", 0.0, 0.5, 0.4421], ["N", 0.1667, 0.8333, 0.4421], ["N", 0.0, 0.0, 0.4421], ["N", 0.1667, 0.3333, 0.4421], ["N", 0.3333, 0.6667, 0.4421], ["N", 0.3333, 0.1667, 0.4421], ["N", 0.5, 0.5, 0.4421], ["N", 0.6667, 0.8333, 0.4421], ["N", 0.5, 0.0, 0.4421], ["N", 0.6667, 0.3333, 0.4421], ["N", 0.8333, 0.6667, 0.4421], ["N", 0.8333, 0.1667, 0.4421], ["Ga", 0.0, 0.5, 0.398], ["Ga", 0.1667, 0.8333, 0.398], ["Ga", 0.0, 0.0, 0.398], ["Ga", 0.1667, 0.3333, 0.398], ["Ga", 0.3333, 0.6667, 0.398], ["Ga", 0.3333, 0.1667, 0.398], ["Ga", 0.5, 0.5, 0.398], ["Ga", 0.6667, 0.8333, 0.398], ["Ga", 0.5, 0.0, 0.398], ["Ga", 0.6667, 0.3333, 0.398], ["Ga", 0.8333, 0.6667, 0.398], ["Ga", 0.8333, 0.1667, 0.398], ["N", 0.1667, 0.6667, 0.3836], ["N", 0.3333, 1.0, 0.3836], ["N", 0.1667, 0.1667, 0.3836], ["N", 0.3333, 0.5, 0.3836], ["N", 0.5, 0.8333, 0.3836], ["N", 0.5, 0.3333, 0.3836], ["N", 0.6667, 0.6667, 0.3836], ["N", 0.8333, 1.0, 0.3836], ["N", 0.6667, 0.1667, 0.3836], ["N", 0.8333, 0.5, 0.3836], ["N", 0.0, 0.8333, 0.3836], ["N", 1.0, 0.3333, 0.3836], ["H", 0.3333, 1.0, 0.3606], ["H", 0.1667, 0.1667, 0.3606], ["H", 0.3333, 0.5, 0.3606], ["H", 0.5, 0.8333, 0.3606], ["H", 0.6667, 0.6667, 0.3606], ["H", 0.6667, 0.1667, 0.3606], ["H", 0.8333, 0.5, 0.3606], ["H", 0.0, 0.8333, 0.3606], ["H", 1.0, 0.3333, 0.3606], ["Ga", 0.0044, 0.5033, 0.9969], ["Ga", 0.1597, 0.8312, 0.0003], ["Ga", 0.9926, 0.9952, 0.0025], ["Ga", 0.1637, 0.336, 0.0034], ["Ga", 0.3356, 0.6708, 0.0019], ["Ga", 0.3301, 0.1659, 0.9989], ["Ga", 0.4927, 0.4965, 0.9976], ["Ga", 0.665, 0.8386, 0.9986], ["Ga", 0.4976, 0.0001, 0.9997], ["Ga", 0.6612, 0.3301, 0.9981], ["Ga", 0.8263, 0.6617, 0.0016], ["Ga", 0.8336, 0.1689, 0.9997], ["N", 0.1664, 0.6692, 0.0146], ["N", 0.3288, 0.9994, 0.0134], ["N", 0.1629, 0.1633, 0.014], ["N", 0.3353, 0.5034, 0.0154], ["N", 0.5012, 0.8381, 0.0152], ["N", 0.4958, 0.3324, 0.0138], ["N", 0.6601, 0.6658, 0.0126], ["N", 0.8307, 0.0013, 0.0153], ["N", 0.6649, 0.1673, 0.0135], ["N", 0.8318, 0.4965, 0.0126], ["N", 0.9924, 0.8287, 0.0159], ["N", 0.9968, 0.3366, 0.0148], ["Ga", 0.1662, 0.6666, 0.0582], ["Ga", 0.3329, 1.0, 0.0579], ["Ga", 0.1668, 0.166, 0.0585], ["Ga", 0.335, 0.5012, 0.0588], ["Ga", 0.5007, 0.8345, 0.0586], ["Ga", 0.4997, 0.3336, 0.0578], ["Ga", 0.6649, 0.6666, 0.0576], ["Ga", 0.8324, 0.0002, 0.0587], ["Ga", 0.6666, 0.167, 0.0578], ["Ga", 0.8336, 0.4987, 0.0575], ["Ga", 0.9992, 0.8325, 0.0592], ["Ga", 0.9988, 0.3342, 0.0584], ["N", 0.0, 0.5, 0.0729], ["N", 0.1667, 0.8333, 0.0729], ["N", 0.0, 0.0, 0.0729], ["N", 0.1667, 0.3333, 0.0729], ["N", 0.3333, 0.6667, 0.0729], ["N", 0.3333, 0.1667, 0.0729], ["N", 0.5, 0.5, 0.0729], ["N", 0.6667, 0.8333, 0.0729], ["N", 0.5, 0.0, 0.0729], ["N", 0.6667, 0.3333, 0.0729], ["N", 0.8333, 0.6667, 0.0729], ["N", 0.8333, 0.1667, 0.0729], ["Ga", 0.0, 0.5, 0.117], ["Ga", 0.1667, 0.8333, 0.117], ["Ga", 0.0, 0.0, 0.117], ["Ga", 0.1667, 0.3333, 0.117], ["Ga", 0.3333, 0.6667, 0.117], ["Ga", 0.3333, 0.1667, 0.117], ["Ga", 0.5, 0.5, 0.117], ["Ga", 0.6667, 0.8333, 0.117], ["Ga", 0.5, 0.0, 0.117], ["Ga", 0.6667, 0.3333, 0.117], ["Ga", 0.8333, 0.6667, 0.117], ["Ga", 0.8333, 0.1667, 0.117], ["N", 0.1667, 0.6667, 0.1314], ["N", 0.3333, 1.0, 0.1314], ["N", 0.1667, 0.1667, 0.1314], ["N", 0.3333, 0.5, 0.1314], ["N", 0.5, 0.8333, 0.1314], ["N", 0.5, 0.3333, 0.1314], ["N", 0.6667, 0.6667, 0.1314], ["N", 0.8333, 1.0, 0.1314], ["N", 0.6667, 0.1667, 0.1314], ["N", 0.8333, 0.5, 0.1314], ["N", 0.0, 0.8333, 0.1314], ["N", 1.0, 0.3333, 0.1314], ["Ga", 0.1667, 0.6667, 0.1755], ["Ga", 0.3333, 1.0, 0.1755], ["Ga", 0.1667, 0.1667, 0.1755], ["Ga", 0.3333, 0.5, 0.1755], ["Ga", 0.5, 0.8333, 0.1755], ["Ga", 0.5, 0.3333, 0.1755], ["Ga", 0.6667, 0.6667, 0.1755], ["Ga", 0.8333, 1.0, 0.1755], ["Ga", 0.6667, 0.1667, 0.1755], ["Ga", 0.8333, 0.5, 0.1755], ["Ga", 0.0, 0.8333, 0.1755], ["Ga", 1.0, 0.3333, 0.1755], ["N", 0.0, 0.5, 0.1899], ["N", 0.1667, 0.8333, 0.1899], ["N", 0.0, 0.0, 0.1899], ["N", 0.1667, 0.3333, 0.1899], ["N", 0.3333, 0.6667, 0.1899], ["N", 0.3333, 0.1667, 0.1899], ["N", 0.5, 0.5, 0.1899], ["N", 0.6667, 0.8333, 0.1899], ["N", 0.5, 0.0, 0.1899], ["N", 0.6667, 0.3333, 0.1899], ["N", 0.8333, 0.6667, 0.1899], ["N", 0.8333, 0.1667, 0.1899], ["Ga", 0.0, 0.5, 0.234], ["Ga", 0.1667, 0.8333, 0.234], ["Ga", 0.0, 0.0, 0.234], ["Ga", 0.1667, 0.3333, 0.234], ["Ga", 0.3333, 0.6667, 0.234], ["Ga", 0.3333, 0.1667, 0.234], ["Ga", 0.5, 0.5, 0.234], ["Ga", 0.6667, 0.8333, 0.234], ["Ga", 0.5, 0.0, 0.234], ["Ga", 0.6667, 0.3333, 0.234], ["Ga", 0.8333, 0.6667, 0.234], ["Ga", 0.8333, 0.1667, 0.234], ["N", 0.1667, 0.6667, 0.2484], ["N", 0.3333, 1.0, 0.2484], ["N", 0.1667, 0.1667, 0.2484], ["N", 0.3333, 0.5, 0.2484], ["N", 0.5, 0.8333, 0.2484], ["N", 0.5, 0.3333, 0.2484], ["N", 0.6667, 0.6667, 0.2484], ["N", 0.8333, 1.0, 0.2484], ["N", 0.6667, 0.1667, 0.2484], ["N", 0.8333, 0.5, 0.2484], ["N", 0.0, 0.8333, 0.2484], ["N", 1.0, 0.3333, 0.2484], ["H", 0.3333, 1.0, 0.2714], ["H", 0.1667, 0.1667, 0.2714], ["H", 0.3333, 0.5, 0.2714], ["H", 0.5, 0.8333, 0.2714], ["H", 0.6667, 0.6667, 0.2714], ["H", 0.6667, 0.1667, 0.2714], ["H", 0.8333, 0.5, 0.2714], ["H", 0.0, 0.8333, 0.2714], ["H", 1.0, 0.3333, 0.2714], ["O", 0.9799, 0.1601, 0.7275], ["O", 0.7209, 0.2704, 0.8576], ["O", 0.6781, 0.0583, 0.7097], ["O", 0.9262, 0.6303, 0.7397], ["O", 0.1031, 0.1362, 0.8493], ["Hf", 0.5809, 0.6732, 0.7018], ["O", 0.1883, 0.3605, 0.9636], ["O", 0.1735, 0.8895, 0.7316], ["O", 0.0793, 0.7264, 0.8752], ["O", 0.2122, 0.4431, 0.909], ["O", 0.4869, 0.6252, 0.8389], ["O", 0.5004, 0.0499, 0.6741], ["O", 0.4255, 0.0779, 0.8384], ["O", 0.4726, 0.7704, 0.7752], ["O", 0.3426, 0.1875, 0.6714], ["O", 0.6982, 0.8639, 0.7368], ["Si", 0.428, 0.0516, 0.8023], ["Hf", 0.3386, 0.3396, 0.6973], ["Si", 0.9369, 0.7248, 0.8829], ["O", 0.7453, 0.6674, 0.7182], ["O", 0.3618, 0.6959, 0.9609], ["O", 0.2023, 0.6831, 0.7557], ["O", 0.1118, 0.8273, 0.9602], ["Hf", 0.583, 0.5512, 0.8098], ["O", 0.0072, 0.3757, 0.753], ["Hf", 0.7192, 0.4767, 0.7313], ["O", 0.7556, 0.5333, 0.8259], ["O", 0.3033, 0.3132, 0.8856], ["Hf", 0.3078, 0.1669, 0.8559], ["O", 0.3168, 0.0732, 0.894], ["Hf", 0.6979, 0.089, 0.8722], ["O", 0.1828, 0.8798, 0.6754], ["O", 0.774, 0.3872, 0.7698], ["O", 0.6692, 0.8732, 0.958], ["O", 0.886, 0.7946, 0.8571], ["O", 0.8865, 0.654, 0.6715], ["O", 0.8949, 0.1747, 0.6734], ["Hf", 0.8481, 0.0006, 0.7021], ["O", 0.5236, 0.0263, 0.8992], ["O", 0.6902, 0.9689, 0.8402], ["O", 0.8264, 0.6646, 0.9576], ["Si", 0.1016, 0.448, 0.8201], ["O", 0.1793, 0.3306, 0.6727], ["Hf", 0.4034, 0.5355, 0.8783], ["Si", 0.6463, 0.1825, 0.696], ["O", 0.5432, 0.2043, 0.7192], ["O", 0.7107, 0.5726, 0.7715], ["O", 0.9969, 0.2828, 0.8128], ["O", 0.2849, 0.1722, 0.7257], ["Si", 0.2598, 0.847, 0.7547], ["O", 0.289, 0.798, 0.913], ["O", 0.6337, 0.3233, 0.9565], ["Hf", 0.0859, 0.2683, 0.878], ["Si", 0.8381, 0.3012, 0.7531], ["Hf", 0.9005, 0.5791, 0.7917], ["O", 0.2319, 0.5139, 0.798], ["O", 0.7014, 0.3084, 0.6708], ["Si", 0.9707, 0.815, 0.9478], ["O", 0.6984, 0.946, 0.9046], ["O", 0.174, 0.9572, 0.8422], ["O", 0.0157, 0.5317, 0.8167], ["Hf", 0.8662, 0.0431, 0.9316], ["O", 0.048, 0.5342, 0.9569], ["O", 0.7788, 0.1442, 0.7655], ["O", 0.4844, 0.3634, 0.8411], ["O", 0.4358, 0.6854, 0.9052], ["O", 0.4909, 0.0071, 0.9578], ["O", 0.1866, 0.201, 0.7844], ["O", 0.89, 0.1854, 0.891], ["O", 0.4855, 0.5131, 0.6714], ["Hf", 0.5281, 0.8162, 0.8199], ["O", 0.4256, 0.6741, 0.7193], ["Hf", 0.2663, 0.2985, 0.934], ["O", 0.5709, 0.5378, 0.8948], ["O", 0.0437, 0.4862, 0.6753], ["Hf", 0.0049, 0.1858, 0.7749], ["Hf", 0.3135, 0.5834, 0.7579], ["O", 0.9439, 0.9101, 0.7299], ["Hf", 0.3637, 0.2815, 0.7639], ["O", 0.9529, 0.9463, 0.9607], ["Hf", 0.5937, 0.9616, 0.7516], ["Hf", 0.2823, 0.8793, 0.8718], ["Hf", 0.8139, 0.7955, 0.7639], ["Hf", 0.5154, 0.8622, 0.9288], ["O", 0.5116, 0.4327, 0.726], ["O", 0.9126, 0.9893, 0.7896], ["O", 0.2366, 0.4026, 0.7285], ["Hf", 0.6536, 0.494, 0.9306], ["O", 0.3783, 0.8079, 0.8465], ["O", 0.6776, 0.7559, 0.8005], ["O", 0.8165, 0.5652, 0.8929], ["O", 0.3291, 0.1714, 0.9555], ["O", 0.8067, 0.3196, 0.7177], ["O", 0.9671, 0.9524, 0.6742], ["Hf", 0.211, 0.6056, 0.931], ["Hf", 0.4706, 0.1407, 0.9288], ["O", 0.5727, 0.3146, 0.9036], ["O", 0.1661, 0.4499, 0.8539], ["Hf", 0.9971, 0.9333, 0.8266], ["O", 0.4885, 0.473, 0.9549], ["O", 0.6745, 0.8351, 0.6738], ["Hf", 0.0394, 0.3455, 0.7027], ["O", 0.9597, 0.7836, 0.7942], ["O", 0.4097, 0.9361, 0.7359], ["O", 0.8542, 0.1669, 0.959], ["O", 0.5443, 0.0074, 0.7951], ["O", 0.2826, 0.9231, 0.7874], ["Hf", 0.34, 0.0421, 0.7031], ["O", 0.0776, 0.1554, 0.9181], ["Hf", 0.6701, 0.4098, 0.863], ["O", 0.9588, 0.8262, 0.912], ["O", 0.4547, 0.1945, 0.7855], ["O", 0.4333, 0.4772, 0.7793], ["Hf", 0.9909, 0.7886, 0.7041]]}, "definitions": "The barrier for holes is the channel's valence edge less the insulator's, and that for electrons is the insulator's conduction edge less the channel's. By our own rule, the glass's valence edge passes over one filled level for every 20 anions, which in oxides usually puts it 0.2 to 0.7 eV under the highest, and with nitrogen can put it further. Its conduction edge passes over up to as many empty levels that are spread over fewer than ten atoms.", "notes_on_the_results": {"known_limit": "Against 12 measured cases on GaN and SiC, ten of this method's conduction edges were within about 0.8 eV, as often high as low. MgO's was about 3 eV too low, and that of an oxide of Al and Ti 1.5 eV too high. So a change in the barrier for electrons between insulators was no better than predicting none. "}, "run_times": ["r²SCAN and HSE06 on the channel's crystal (4 atoms): 11 s on 16 vCPUs (Intel Xeon).", "melt, quench and vibrations of the glass with PET-MAD, 6 runs (105 atoms): 2,193 to 2,435 s each on 4 vCPUs (AMD EPYC).", "r²SCAN relaxation of the glass in the DFT code, 6 runs (105 atoms): 224 to 977 s each on 16 vCPUs (AMD EPYC, Intel Xeon).", "levels of the glass in the DFT code, once with HSE06 and twice with dielectric-dependent PBE0, 6 runs (105 atoms): 405 to 776 s each on 16 vCPUs (AMD EPYC, Intel Xeon).", "melt and quench of the insulator on the channel with PET-MAD, 10 runs (282 atoms): 872 to 2,160 s each on 16 vCPUs (AMD EPYC, Intel Xeon).", "r²SCAN relaxation of the stack in the DFT code, 10 runs (372 atoms): 376 to 1,390 s each on 16 vCPUs (AMD EPYC, Intel Xeon)."]}